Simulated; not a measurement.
{"formula": "Co2HfGa", "space_group": "Fm-3m", "property": "orbital make-up of the electronic states", "method": {"name": "r²SCAN, with Löwdin's projections of the states", "program": "our DFT code", "known_error": "In our tests on 61 crystals, our DFT code and VASP agreed within 0.05 eV on a centre and 1 point on a share nine times in ten, but another choice of orbitals often changes a share by 10 to 60% of itself, and typically moves a centre by 0.1 eV, or by 0.3 for an early metal's d and 0.7 for a metal's p."}, "notes": ["Our DFT code projects the states on free atoms' orbitals, made orthogonal by Löwdin's method, and our own script averages over energy, so counts and shares are approximate.", "A shell's centre is the mean energy of the middle 80% of its filled states, over all its element's atoms, and its marks are the means around their 10% and 90% points. Its count includes its share of the bonds, so a formally empty shell has one too.", "Energies are from the Fermi level, and states are counted down to −12 eV, or −17 for Hf 5d, Ga 4s and Ga 4p. A shell may have gaps between its marks, so its centre is a mean and needn't be a level. Weight in a distant band can pull a mark far out, and the centre too.", "Densities of states are of both spins, and are converged to about 5%, except beside narrow peaks and in dips. Those at the Fermi level are averaged over about 0.1 eV, so beside a steep edge they take in its tail.", "The rest of the states lies in shells that aren't named, such as most elements' outer s, or in no orbital, as between the atoms. Most metals' empty p shells aren't projected on, so their neighbours' counts and shares take in part of that weight.", "These states are calculated without spin–orbit coupling, which would split Hf 5d.", "The remaining notes are on the crystal's structure and ground state.", "r²SCAN can give a metal moments that are too large, or that the real one lacks, and can choose the wrong order."], "caution": "The crystal's structure or ground state is in some doubt; see the notes after the results.", "values": {"filled_shells": {"Co 3d": {"electrons_per_atom": 7.8, "centre_eV": -2.27, "lower_mark_eV": -3.8, "upper_mark_eV": -1.2}, "Hf 5d": {"electrons_per_atom": 3.3, "centre_eV": -2.94, "lower_mark_eV": -6.3, "upper_mark_eV": -1.1}, "Ga 4s": {"electrons_per_atom": 1.1, "centre_eV": -7.7, "lower_mark_eV": -9.2, "upper_mark_eV": -3.7}, "Ga 4p": {"electrons_per_atom": 2.6, "centre_eV": -3.61, "lower_mark_eV": -6.0, "upper_mark_eV": -1.2}}, "states_at_the_fermi_level_per_eV_per_atom": 0.24, "mean_states_per_eV_per_atom_in_ranges_from_the_fermi_level": {"−1.5 to 0 eV": 0.77, "−0.3 to 0 eV": 0.23, "0 to 0.3 eV": 0.28, "0 to 1.5 eV": 0.54}, "shares_at_the_fermi_level_percent": {"Co 3d": 52, "Hf 5d": 22, "Ga 4p": 16, "Ga 4s": 1, "the rest": 10}, "states_at_the_fermi_level_per_eV_per_atom_of_its_element": {"Co 3d": 0.25, "Hf 5d": 0.21, "Ga 4s": 0.008, "Ga 4p": 0.15}}, "structure": {"cell": {"a": 6.02}, "sites": [["Co", "8c", 0.25, 0.25, 0.25], ["Hf", "4a", 0, 0, 0], ["Ga", "4b", 0.5, 0.5, 0.5]], "relaxed_in": "r²SCAN", "starting_structure": "a calculated one from the Materials Project"}, "ground_state": {"method": "r²SCAN", "program": "our DFT code", "energy_above_hull_meV_per_atom": 0, "magnetic_order": "antiferromagnetic"}, "notes_on_the_results": {"notes": ["Within 1.5 eV of the Fermi level the density of states, per eV and atom and averaged over about 0.1 eV, is highest (2.28) at −1.40 eV. Within 1.5 eV of the Fermi level it is lowest (0.22) at −0.20 eV.", "The remaining notes are on the crystal's structure and ground state.", "In its magnetic order, a distortion strains the crystal by up to 2.4%, which is averaged out in the structure that is given."]}, "run_times": {"this_property": ["Our DFT code, r²SCAN single point with density of states (8 atoms, 384 k-points, 2,475-point k-mesh for the density of states, spin-polarised): 22 s on 16 vCPUs (AMD EPYC)."]}}